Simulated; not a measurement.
{"title": "Diffusion of W through ordered Ti₂CN, by Ti vacancies", "series": ["Guests in ordered Ti₂CN, on the Ti site", "W in conducting nitrides, on a metal's site"], "method": "Plane-wave PAW DFT in our DFT code, in a neutral periodic cell of the ideal crystal, of fixed size, at 0 K, with no zero-point energy or spin–orbit coupling. The learned potential PET-OMat-S 1.0 proposed starting structures, and gives none of the values. r²SCAN relaxed them with quicker settings: a 2×2×2 k-mesh, a smearing of 0.2 eV, coarser grids, larger cores for a host's late metals, and plane waves that fade out around 390 eV. r²SCAN's energies are single points at those structures, on a 6×6×6 mesh (interpolated from a coarser one) with that cutoff at 510 eV and a search for lower electronic and magnetic states, and are extrapolated from a smearing of 0.1 eV to none. PBEsol, RPBE and optB86b-vdW gave single points on the coarse mesh, with spin only where r²SCAN has moments and with those structures stretched to each one's own lattice, and take r²SCAN's correction for the mesh. HSE06 did likewise at r²SCAN's lattice, for r²SCAN's lowest form and highest saddle alone, though a hybrid on so coarse a mesh is unreliable in a conductor.", "search": "The potential found 24 forms and tried 108 paths between them. r²SCAN then made 17 relaxations, screened the saddles that could matter by single points, and made 8 climbing-image elastic bands, from bent starts. No saddle's vibrations were calculated. The search allows one vacancy, within 5.4 Å of the guest, and at most one host atom on a wrong site, so it leaves out clusters of vacancies. This is diffusion through the perfect lattice, while in a real film grain boundaries are often much faster.", "definitions": "The migration barrier is the highest saddle of the lowest path found on which the guest can travel without end, over the defect's lowest form. The pair has to travel as a whole, so the vacancy must also get round the guest, or leave it and come back. A binding energy is positive where the two attract. The activation energies are the highest saddle over the lone guest on its site, with and without the cost of making the vacancy, and hold at low temperature while few guests are paired. But where a vacancy costs less than the binding energy, most guests on these sites are paired in equilibrium, so the one with equilibrium vacancies counts from the pair, and equals the migration barrier. Clusters aren't allowed for. A guest that prefers another sort of site has to pay that difference too. A removed host atom joins its own pure element (hexagonal close-packed Ti; diamond; N₂ gas), so energies for different sites aren't for one equilibrium. A relaxation volume is by how much the defect would swell the crystal at a fixed shape (which the bulk modulus also assumes), and directions are on the conventional cell's three axes.", "known_errors": "Against measurements, the main method's activation energies with equilibrium vacancies, taken at a pure element's chemical potential or midway between the two and not at these records' narrower limits, were 51% off on average (2.25 eV, and at worst 101% too high, for Mo in MoSi₂) for 10 cases in TiC, ZrC, NbC, NiAl, MoSi₂, TiSi₂, CoSi₂ and TiN, and 9 were too high. That misses our mark for the values. The other functionals erred alike. The cell's size and the search's limits explain a part. The rest, which wasn't tested, is probably that real samples are off stoichiometry, and diffuse by clusters of defects or along boundaries. So diffusion in a real film may be many decades faster. The barrier wasn't checked apart from the other terms. In tests, a final mesh 1.6 times as dense moved 9 barriers by 0.01 eV on average (0.4% of their size, and 0.03 eV at most), and 21 vacancies' formation energies by 0.03 eV on average (1.4% of their size, and 0.13 eV at most). Cells of twice the size moved 14 barriers by 0.09 eV on average (3.0% of their size, and 0.39 eV at most), and 12 vacancies' formation energies by 0.07 eV on average (2.3% of their size, and 0.29 eV at most). VASP in our DFT code's place moved 7 barriers by 0.01 eV on average (0.3% of their size, and 0.02 eV at most), and 4 vacancies' formation energies by 0.01 eV on average (0.3% of their size, and 0.02 eV at most). The search can miss a lower path or form. Of 53 routes that a test searched again, twice as hard and with other potentials, 4 ended with a saddle or a resting form over 0.1 eV lower, and 2 with one that much higher, by up to 23% of the barrier. Binding energies are less sure in proportion. The denser mesh moved 7 of them by 0.03 eV on average (9% of their size, and 0.06 eV at most), and the larger cells moved 10 by 0.04 eV (10%, and 0.14 eV at most).", "host": {"name": "ordered Ti₂CN", "structure": "rock salt with C and N in the γ-LiFeO₂ order, as a model of the random alloy", "space_group": "I4_1/amd (141)", "r²SCAN lattice constants, Å": [4.272, 4.272, 8.582], "r²SCAN bulk modulus, GPa": 280, "supercell": "128 sites, at least 12.08 Å from their images", "formation energy, eV per atom": {"r²SCAN": -1.54, "PBEsol": -1.47, "RPBE": -1.24, "optB86b-vdW": -1.49}, "r²SCAN mean Bader charges, e": {"Ti": 1.83, "C": -1.9, "N": -1.76}}, "values": {"migration barrier, eV": {"r²SCAN": 4.85, "PBEsol": 4.96, "RPBE": 4.58, "optB86b-vdW": 4.8, "HSE06": 4.97}, "vacancy's formation energy, eV": {"against pure Ti": {"r²SCAN": 5.65, "PBEsol": 6.03, "RPBE": 5.2, "optB86b-vdW": 5.8}}, "activation energy with equilibrium vacancies, eV": {"against pure Ti": {"r²SCAN": 10.04, "PBEsol": 10.54, "RPBE": 9.35, "optB86b-vdW": 10.15}}, "binding energy of the lowest pair, eV": {"r²SCAN": 0.45, "PBEsol": 0.45, "RPBE": 0.44, "optB86b-vdW": 0.44}, "activation energy at a fixed concentration of vacancies, eV": {"r²SCAN": 4.4, "PBEsol": 4.51, "RPBE": 4.14, "optB86b-vdW": 4.36}, "r²SCAN binding energy of a pair 5.25 Å apart, partly with the quicker settings, eV": 0.1, "the path's highest hop that moves the guest": {"in which": "the guest moves 2.99 Å", "its top over the lowest pair, eV": {"r²SCAN": 4.85, "PBEsol": 4.96, "RPBE": 4.58, "optB86b-vdW": 4.8, "HSE06": 4.97}}, "directions": "That barrier is for travel along [1 0 0] or any equivalent. A vacancy that goes further than 5.4 Å from the guest wasn't tried, and might open more directions at that barrier.", "migration barrier in all three dimensions (an upper bound), eV": {"r²SCAN": 5.44, "PBEsol": 5.63, "RPBE": 5.12, "optB86b-vdW": 5.44}, "agreement": "r²SCAN, PBEsol, RPBE and optB86b-vdW put the migration barrier from 4.58 to 4.96 eV, a spread of 8% of r²SCAN's value."}, "rates": {"about": "Each is log₁₀ of a rate in s⁻¹, as ν exp(−E/kT) with that functional's energy. ν is 3.7 THz, the frequency in a sine-shaped well of the limiting hop's r²SCAN height, length and mass. That leaves out the entropy and the number of equivalent hops, which can add two or more decades, and an error of 0.1 eV is 0.75 decades at 400 °C.", "one pair's passages over the highest saddle": {"100 °C": {"r²SCAN": -52.9, "PBEsol": -54.5, "RPBE": -49.3, "optB86b-vdW": -52.3}, "400 °C": {"r²SCAN": -23.7, "PBEsol": -24.6, "RPBE": -21.8, "optB86b-vdW": -23.4}, "800 °C": {"r²SCAN": -10.2, "PBEsol": -10.7, "RPBE": -9.0, "optB86b-vdW": -10.0}}}, "the lowest form, in r²SCAN": {"form": "The guest is on a site of Ti, 0.16 Å from its centre. Empty site: Ti (2.9 Å from the guest).", "guest's nearest atoms' distances, Å": {"C": [1.97, 2.08, 2.18], "N": [2.14, 2.14, 2.34]}, "guest's Bader charge, e": 1.9, "guest's Bader volume, Å³": 11.1, "guest's moment, μB": 0.0, "relaxation volume, Å³": -1.2, "atoms around the guest (x y z from it, Å)": "C 0.00 -0.06 1.97; C 0.00 2.07 -0.23; N -2.13 -0.05 -0.16; N 2.13 -0.04 -0.16; C 0.00 -2.17 -0.17; N 0.00 -0.05 -2.34; Ti -2.13 0.01 2.00; Ti 2.13 0.01 2.00; Ti 2.09 2.08 -0.14; Ti -2.09 2.08 -0.14; Ti 0.00 -2.24 1.98; Ti -2.13 -2.18 -0.19; Ti 2.13 -2.18 -0.19; Ti 0.00 2.09 -2.34; Ti 0.00 -2.18 -2.31; Ti -2.13 -0.04 -2.36; Ti 2.13 -0.04 -2.36"}, "the highest saddle, in r²SCAN": {"on a hop in which": "the guest moves 2.99 Å", "guest's nearest atoms' distances, Å": {"N": [1.89, 1.89], "C": [2.12, 2.12]}, "guest's Bader charge, e": 1.85, "guest's Bader volume, Å³": 12.4, "guest's moment, μB": 0.0, "relaxation volume, Å³": 5.7, "atoms around the guest (x y z from it, Å)": "N -1.32 -0.36 -1.31; N 1.32 -0.36 1.31; C -0.99 1.59 0.99; C 0.99 1.59 -0.99; Ti 1.19 1.91 1.19; Ti -1.19 1.91 -1.19; C 1.04 -2.42 -1.04; C -1.04 -2.42 1.04; Ti 1.07 -2.50 1.06; Ti -1.07 -2.50 -1.06; Ti 1.06 -0.36 3.29; Ti -1.06 -0.36 -3.29; Ti 3.28 -0.36 1.10; Ti -3.28 -0.36 -1.10; C -1.05 -0.35 3.31; C 1.05 -0.35 -3.31"}, "path": {"about": "Energies here are r²SCAN's with the quicker settings, over form A, which is the lowest with the final ones. These hops can be repeated without end, and each round advances the guest by 2.14 Å along [1 0 0] on average.", "forms": {"A": {"energy, eV": 0.0, "form": "The guest is on a site of Ti, 0.16 Å from its centre. Empty site: Ti (2.9 Å from the guest)."}, "B": {"energy, eV": -0.04, "form": "The guest is on a site of Ti, 0.14 Å from its centre. Empty site: Ti (2.9 Å from the guest)."}, "C": {"energy, eV": 0.04, "form": "The guest is on a site of Ti, 0.11 Å from its centre. Empty site: Ti (2.9 Å from the guest)."}, "D": {"energy, eV": 0.1, "form": "The guest is on a site of Ti, 0.09 Å from its centre. Empty site: Ti (3.0 Å from the guest)."}, "E": {"energy, eV": 0.21, "form": "The guest is on a site of Ti, 0.1 Å from its centre. Empty site: Ti (4.4 Å from the guest)."}}, "hops": [{"from": "B", "to": "C", "in which": "an atom of Ti moves 2.92 Å", "top, eV": 3.97}, {"from": "C", "to": "D", "in which": "an atom of Ti moves 2.94 Å", "top, eV": 4.54}, {"from": "D", "to": "E", "in which": "an atom of Ti moves 2.9 Å", "top, eV": 4.61}, {"from": "E", "to": "D", "in which": "an atom of Ti moves 2.9 Å", "top, eV": 4.61}, {"from": "D", "to": "D", "in which": "the guest moves 2.99 Å", "top, eV": 4.76}, {"from": "D", "to": "C", "in which": "an atom of Ti moves 2.94 Å", "top, eV": 4.54}, {"from": "C", "to": "B", "in which": "an atom of Ti moves 2.92 Å", "top, eV": 3.97}]}, "run_times": ["r²SCAN relaxation of the perfect supercell, in our DFT code (128 atoms): 63 s on 16 vCPUs (AMD EPYC).", "r²SCAN single points at the full cutoff, on the fine mesh with a search for lower electronic states, and on the coarse mesh, in our DFT code, 7 runs (127 to 128 atoms): 909 to 2,672 s each on 16 vCPUs (AMD EPYC, Intel Xeon).", "single points in PBEsol, RPBE, optB86b-vdW, in our DFT code, 4 runs (127 to 128 atoms): 143 to 1,083 s each on 8 vCPUs (AMD EPYC).", "relaxations of a reference crystal or molecule in each functional, in our DFT code, 10 runs (1 to 8 atoms): 5 to 119 s each on 8 vCPUs (AMD EPYC).", "a search for forms and paths with the learned potential PET-OMat-S 1.0, which only proposes structures (127 atoms): 1,069 s on 8 vCPUs (AMD EPYC).", "a stretch of the search for the lowest path, which is many r²SCAN relaxations and elastic bands, in our DFT code, 2 runs (127 atoms): 1,565 to 3,035 s each on 16 vCPUs (AMD EPYC).", "r²SCAN single points at the full cutoff, on the fine mesh with a search for lower electronic states, and on the coarse mesh, in our DFT code (127 atoms): 934 s on 32 vCPUs (Intel Xeon).", "single points in HSE06, in our DFT code (127 atoms): 50 s on one H200.", "a search for single sites' forms with the learned potential PET-OMat-S 1.0, which only proposes structures, 2 runs (127 to 128 atoms): 112 to 212 s each on 4 vCPUs (AMD EPYC, Intel Xeon).", "r²SCAN relaxations of one site, in our DFT code, 2 runs (127 to 128 atoms): 234 to 420 s each on 8 vCPUs (AMD EPYC)."]}